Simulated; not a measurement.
{"formula": "RbKTeO3", "space_group": "P321", "property": "band gap", "method": {"name": "HSE06, without phonons or spin–orbit coupling, but for the values that name the coupling", "program": "dft", "known_error": "In our tests on crystals other than halides to which it gave 4 to 6 eV, HSE06 missed 14 measured band gaps by 0.4 eV on average, nearly always too narrow, and 28 edges of absorption by as much, either way."}, "notes": ["HSE06's band edges were sought on its k-mesh, at points where the ground state's bands lie at or near their edges, and where its own levels pointed to a narrower gap. So a place that symmetry doesn't fix is usually taken from those bands, and is only rough.", "The change that spin–orbit coupling makes to the gap is from HSE06 made self-consistent with it.", "Coordinates of k are in the reciprocal axes of the conventional cell."], "structure": {"cell": {"a": 6.359, "c": 7.31}, "sites": [["Rb", "2d", "1/3", "2/3", 0.1313], ["K", "1a", 0, 0, 0], ["K", "1b", 0, 0, 0.5], ["Te", "2d", "1/3", "2/3", 0.6484], ["O", "6g", 0.1446, 0.3703, 0.7647]], "relaxed_in": "r²SCAN", "starting_structure": "a calculated one from the Open Quantum Materials Database"}, "values": {"band_gap_eV": 4.73, "gap_type": "indirect", "valence_top_at": "A", "conduction_bottom_at": "K", "least_direct_gap_eV": 4.93, "least_direct_gap_at": "near k = (0.33, 0.33, 0.09)", "band_gap_with_spin_orbit_eV": 4.73, "least_direct_gap_with_spin_orbit_eV": 4.92}, "ground_state": {"method": "r²SCAN", "program": "dft", "energy_above_hull_meV_per_atom": 0, "band_gap_eV": 3.89, "band_gap_with_spin_orbit_eV": 3.88, "magnetic_order": "none"}, "run_times": {"this_property": ["HSE06 single point with band energies, 2 runs (12 atoms, 18 k-points): 11 s (bands at 1 k-point) and 28 s (bands at 3 k-points) on 16 vCPUs (Intel Xeon).", "HSE06+SOC single point with band energies (12 atoms, 18 k-points, bands at 1 k-point): 57 s on 16 vCPUs (Intel Xeon).", "Together these used 26 vCPU-minutes."]}}